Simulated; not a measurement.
{"material": "amorphous SiO₂/largely crystalline HfO₂ with an oxide layer of 50% B and 50% V", "family": "dipole layers between amorphous silica and largely crystalline hafnia", "design": {"dopant": "B", "codopant": "V", "share": 50}, "added_cations_1e14_per_cm2": {"B": 3.63, "V": 3.63}, "method": "Learned potentials made this structure. NEP89 quenched the two films, and PET-MAD relaxed them, and then, with every mass set to 25 u, melted the middle of the stack at 5000 K, held it at 3200 K for 4.5 ps, cooled it to 1400 K in 9 ps and then to 100 K, and relaxed it. r²SCAN at 500 eV (PAW, Γ point, dipole correction) then relaxed it for up to 12 steps, towards 0.12 eV/Å. Atoms tagged 0 stayed where the potentials put them, and those tagged 2 moved as one body. The undoped stacks' and crystalline oxides' values were calculated beforehand in the DFT code, with the same PAW files. A threshold shift is the vacuum step of a blank, which is the same stack with a layer of HfO₂, less this stack's.", "check_against_measurements": "This method missed its check: for six elements, differences between mean shifts were 0.32 V off, where 0.25 was allowed and predicting no change gives 0.44. That supports a large change's direction, and not its size. The other quantities are unchecked. No measured shift was compared for B. No measured shift was compared for V.", "limits": "There is no silicon channel, gate metal or fixed charge, and the layer was put at the interface by hand. The potentials have no explicit long-range electrostatics. PET-MAD's energies favour large dipoles more than r²SCAN's do, so it probably exaggerates differences between layers. The slab's free faces can set its gap. The melt's height is fixed by an assumed volume for each oxide, which the added thickness mostly repeats.", "note": "This is one small glass. Its step scatters from glass to glass by 0.6 to 1.2 V, depending on the layer, so only the mean of many is a prediction. A state's shares are as the DFT code divides it among the atoms, and another division would give other shares.", "zero_of_the_shifts": "The blank only adds HfO₂ to HfO₂, which should shift nothing, yet its vacuum step lies 0.26 ± 0.05 V from that of the stack with no layer, for an unknown cause. So the zero of these shifts is unsure by about that much, and those from the blank were mostly more negative than the measured ones. This layer's mean shift is negative from the blank and positive from the stack with no layer, so the calculation doesn't show which way it moves a threshold.", "threshold_shift_of_all_cells_V": {"mean": -0.164, "standard_error": 0.074, "cells": 119, "mean_from_the_stack_with_no_layer": 0.111}, "left_out_of_the_mean_because": "the gap was under 0.2 eV", "r2SCAN": {"vacuum_step_hafnia_less_silica_eV": -4.128, "slab_gap_eV": 0.021, "highest_filled_state_shares": {"Si": 0.05, "O": 0.95, "Hf": 0.0, "V": 0.0, "B": 0.0}, "lowest_empty_state_shares": {"Si": 0.0, "O": 0.22, "Hf": 0.03, "V": 0.74, "B": 0.0}, "threshold_shift_V": 2.211, "largest_force_left_eV_per_angstrom": 0.078, "dopants": {"B": {"effective_coordination_number": 2.94, "oxygen_bond_angstrom": 1.368, "share_of_its_oxygens_on_Si": 0.33, "share_of_its_oxygens_on_Hf": 0.58}, "V": {"effective_coordination_number": 4.23, "oxygen_bond_angstrom": 1.772, "share_of_its_oxygens_on_Si": 0.05, "share_of_its_oxygens_on_Hf": 0.84}}, "Si_O_Si_bridges": 45, "oxygens_on_one_Si": 7, "O_O_bonds": 0}, "structure_from_the_learned_potentials": {"cell_angstrom": [10.5, 10.5, 29.0], "elements": "Si Si O O Si O Si O O O O O Si O O O Si O O O O Si O O Si O O O O O Si O O O O O O Si O O Si O O O Si O O O O O O Si O Si O O O Si O Si Si O Si Si Si Si Si O Si O Si O O O O Hf O Hf O O Hf O O Hf Hf Hf O Hf Hf O Hf O O O O O O O O Hf Hf O O O Hf Hf O Hf O O O O O Hf O O Hf Hf O O O Hf O O O O O Hf O O O Hf Hf O O O O Hf Hf Hf O O O O O O V O O B O V B O O O O B B O V O O V O O O O", "tags": "111011001010100101001111001110011000111011100111001000000111101000000110222122221111121121111222212122212212221121122211112111211122212211212121111111111111111111111111", "positions_angstrom": [[9.378, 7.363, 11.408], [9.641, 1.541, 13.605], [9.275, 7.84, 9.848], [8.092, 8.083, 7.614], [0.148, 2.804, 8.965], [8.318, 7.857, 12.546], [3.524, 4.917, 7.64], [3.116, 3.634, 6.695], [1.997, 9.352, 10.138], [4.098, 6.416, 5.148], [2.471, 4.397, 11.638], [0.769, 2.7, 5.719], [1.755, 8.049, 11.099], [2.774, 8.664, 6.118], [2.64, 6.227, 7.281], [7.802, 1.273, 9.327], [5.498, 5.743, 5.78], [10.479, 4.357, 9.559], [1.29, 6.825, 5.192], [4.812, 10.078, 5.712], [4.468, 8.485, 9.978], [2.991, 5.436, 10.519], [9.158, 5.773, 11.247], [4.122, 0.466, 10.694], [6.309, 0.128, 5.906], [5.06, 5.32, 7.287], [6.453, 7.294, 14.581], [3.03, 8.093, 12.131], [3.289, 4.597, 9.181], [6.863, 2.955, 7.349], [2.055, 2.389, 6.675], [5.286, 2.18, 9.229], [2.268, 9.049, 15.042], [10.346, 6.828, 7.533], [1.585, 2.335, 8.233], [8.13, 5.674, 8.627], [0.33, 7.957, 11.873], [8.284, 1.98, 10.73], [6.616, 1.645, 11.414], [6.619, 6.899, 5.724], [7.552, 10.492, 15.085], [10.008, 1.87, 10.08], [5.752, 8.083, 12.194], [3.594, 10.123, 8.147], [2.75, 7.057, 5.887], [8.035, 3.6, 10.455], [4.39, 6.098, 11.054], [6.981, 9.733, 13.803], [6.418, 1.572, 5.147], [9.166, 7.465, 5.292], [8.928, 1.594, 12.208], [3.431, 10.082, 6.541], [10.021, 4.987, 5.782], [7.791, 7.989, 6.007], [2.642, 0.963, 6.177], [6.151, 4.342, 5.173], [6.517, 0.387, 7.491], [4.444, 7.68, 11.39], [1.925, 6.64, 10.276], [3.538, 9.8, 9.726], [5.128, 1.776, 10.816], [9.66, 3.036, 7.702], [8.934, 4.807, 9.935], [9.029, 7.041, 8.453], [10.364, 6.546, 5.922], [6.956, 3.012, 5.716], [6.589, 1.735, 8.377], [8.534, 3.008, 5.32], [9.867, 3.431, 6.127], [0.053, 2.809, 14.027], [6.912, 8.196, 13.273], [7.341, 9.453, 5.454], [6.054, 7.39, 23.847], [8.446, 9.139, 21.84], [3.246, 0.389, 23.794], [5.695, 0.458, 17.947], [5.725, 2.14, 22.036], [9.863, 0.386, 22.325], [6.053, 0.39, 23.847], [3.197, 9.141, 21.838], [0.076, 0.451, 18.376], [3.103, 3.522, 13.683], [9.726, 4.015, 20.123], [3.173, 2.168, 19.788], [0.512, 3.742, 18.565], [7.198, 9.139, 23.424], [4.723, 3.49, 20.017], [8.111, 2.115, 19.734], [4.612, 7.39, 22.32], [4.731, 9.256, 18.332], [3.156, 8.997, 19.661], [2.312, 1.36, 14.998], [1.548, 5.58, 15.289], [5.725, 5.639, 22.035], [3.196, 2.141, 21.838], [0.804, 0.386, 23.85], [3.196, 5.643, 21.838], [6.393, 0.42, 16.154], [8.494, 3.891, 23.799], [8.31, 5.697, 19.658], [1.949, 5.637, 23.425], [6.053, 3.891, 23.849], [0.474, 9.138, 22.037], [4.047, 6.874, 14.417], [7.199, 5.639, 23.425], [1.949, 2.137, 23.425], [6.659, 5.485, 18.208], [7.198, 2.139, 23.426], [0.804, 3.888, 23.853], [3.244, 3.889, 23.793], [7.041, 7.339, 19.903], [1.898, 7.256, 20.233], [8.446, 2.141, 21.841], [5.485, 7.293, 18.419], [9.431, 2.174, 18.268], [3.246, 7.39, 23.796], [9.862, 7.387, 22.325], [4.613, 3.891, 22.321], [7.026, 0.278, 19.513], [4.0, 1.704, 17.846], [7.212, 3.968, 20.008], [0.592, 7.543, 18.554], [0.474, 5.638, 22.038], [4.037, 0.39, 20.174], [9.511, 5.962, 18.024], [9.615, 7.453, 20.165], [0.473, 2.138, 22.04], [2.653, 7.28, 15.855], [2.17, 4.019, 20.033], [1.253, 9.543, 19.187], [0.806, 7.387, 23.85], [1.95, 9.136, 23.424], [9.862, 3.887, 22.326], [4.927, 7.12, 16.48], [8.495, 7.39, 23.8], [8.495, 0.388, 23.798], [9.387, 9.094, 18.086], [8.136, 9.042, 19.804], [4.613, 0.391, 22.322], [1.654, 3.463, 14.967], [5.724, 9.14, 22.034], [9.465, 0.35, 20.181], [8.446, 5.642, 21.84], [6.575, 2.4, 18.318], [1.431, 5.62, 18.512], [8.492, 9.381, 15.889], [5.809, 3.996, 18.662], [4.425, 7.492, 20.215], [1.383, 1.876, 18.96], [3.804, 2.933, 17.164], [2.658, 7.849, 17.863], [10.333, 5.761, 16.181], [5.196, 7.066, 15.091], [4.894, 3.767, 17.128], [8.49, 1.246, 14.748], [4.132, 5.583, 18.81], [7.154, 8.682, 17.782], [8.321, 8.982, 17.138], [3.311, 3.558, 12.336], [4.275, 2.842, 11.704], [2.749, 5.738, 19.815], [2.57, 3.331, 16.872], [0.497, 0.204, 16.485], [1.354, 0.016, 15.0], [0.513, 7.443, 16.522], [9.218, 5.87, 15.095], [0.08, 3.999, 16.604], [0.173, 0.217, 13.737]]}, "structure_after_r2SCAN": {"cell_angstrom": [10.5, 10.5, 29.0], "elements": "Si Si O O Si O Si O O O O O Si O O O Si O O O O Si O O Si O O O O O Si O O O O O O Si O O Si O O O Si O O O O O O Si O Si O O O Si O Si Si O Si Si Si Si Si O Si O Si O O O O Hf O Hf O O Hf O O Hf Hf Hf O Hf Hf O Hf O O O O O O O O Hf Hf O O O Hf Hf O Hf O O O O O Hf O O Hf Hf O O O Hf O O O O O Hf O O O Hf Hf O O O O Hf Hf Hf O O O O O O V O O B O V B O O O O B B O V O O V O O O O", "tags": "111011001010100101001111001110011000111011100111001000000111101000000110222122221111121121111222212122212212221121122211112111211122212211212121111111111111111111111111", "positions_angstrom": [[9.472, 7.326, 11.375], [9.834, 1.416, 13.557], [9.33, 7.836, 9.842], [8.092, 8.083, 7.614], [0.164, 2.809, 8.937], [8.447, 7.859, 12.516], [3.524, 4.917, 7.64], [3.116, 3.634, 6.695], [2.079, 9.274, 10.16], [4.098, 6.416, 5.148], [2.664, 4.323, 11.685], [0.769, 2.7, 5.719], [1.859, 7.958, 11.098], [2.774, 8.664, 6.118], [2.64, 6.227, 7.281], [7.815, 1.249, 9.334], [5.498, 5.743, 5.78], [10.489, 4.328, 9.582], [1.29, 6.825, 5.192], [4.812, 10.078, 5.712], [4.537, 8.414, 9.928], [3.117, 5.359, 10.532], [9.169, 5.751, 11.233], [4.222, 0.36, 10.707], [6.309, 0.128, 5.906], [5.06, 5.32, 7.287], [6.658, 7.174, 14.491], [3.147, 8.011, 12.118], [3.338, 4.541, 9.179], [6.863, 2.955, 7.349], [2.055, 2.389, 6.675], [5.323, 2.155, 9.277], [2.486, 8.872, 14.992], [10.346, 6.828, 7.533], [1.585, 2.335, 8.233], [8.13, 5.674, 8.627], [0.436, 7.858, 11.867], [8.367, 1.944, 10.725], [6.724, 1.515, 11.407], [6.619, 6.899, 5.724], [7.805, 10.334, 15.07], [10.016, 1.824, 10.03], [5.85, 8.072, 12.155], [3.594, 10.123, 8.147], [2.75, 7.057, 5.887], [8.077, 3.56, 10.481], [4.52, 6.036, 11.038], [7.109, 9.653, 13.812], [6.418, 1.572, 5.147], [9.166, 7.465, 5.292], [9.046, 1.541, 12.202], [3.431, 10.082, 6.541], [10.021, 4.987, 5.782], [7.791, 7.989, 6.007], [2.642, 0.963, 6.177], [6.151, 4.342, 5.173], [6.517, 0.387, 7.491], [4.554, 7.623, 11.347], [2.027, 6.541, 10.308], [3.601, 9.733, 9.702], [5.212, 1.667, 10.83], [9.66, 3.036, 7.702], [8.933, 4.793, 9.919], [9.029, 7.041, 8.453], [10.364, 6.546, 5.922], [6.956, 3.012, 5.716], [6.589, 1.735, 8.377], [8.534, 3.008, 5.32], [9.867, 3.431, 6.127], [0.291, 2.648, 13.987], [7.033, 8.143, 13.21], [7.341, 9.453, 5.454], [6.409, 7.122, 23.782], [8.801, 8.87, 21.774], [3.601, 0.121, 23.729], [5.973, 0.215, 17.962], [6.08, 1.871, 21.97], [10.218, 0.117, 22.26], [6.408, 0.122, 23.782], [3.552, 8.872, 21.772], [0.408, 0.186, 18.317], [3.336, 3.464, 13.732], [10.08, 3.764, 20.062], [3.511, 1.913, 19.729], [0.865, 3.455, 18.503], [7.553, 8.87, 23.359], [5.054, 3.238, 19.995], [8.44, 1.853, 19.673], [4.967, 7.121, 22.255], [5.058, 8.972, 18.265], [3.491, 8.722, 19.59], [2.559, 1.168, 14.884], [1.822, 5.365, 15.297], [6.08, 5.37, 21.97], [3.551, 1.872, 21.772], [1.159, 0.118, 23.785], [3.551, 5.374, 21.773], [6.697, 0.219, 16.199], [8.849, 3.622, 23.734], [8.626, 5.436, 19.594], [2.304, 5.368, 23.36], [6.408, 3.622, 23.783], [0.829, 8.87, 21.972], [4.266, 6.697, 14.344], [7.554, 5.37, 23.36], [2.304, 1.869, 23.36], [6.991, 5.228, 18.151], [7.553, 1.87, 23.36], [1.159, 3.619, 23.788], [3.6, 3.621, 23.728], [7.372, 7.076, 19.862], [2.233, 7.003, 20.191], [8.801, 1.872, 21.775], [5.811, 7.023, 18.32], [9.763, 1.914, 18.222], [3.601, 7.121, 23.731], [10.217, 7.119, 22.26], [4.968, 3.622, 22.256], [7.358, -0.002, 19.479], [4.285, 1.435, 17.792], [7.553, 3.71, 19.957], [0.908, 7.288, 18.518], [0.829, 5.369, 21.973], [4.404, 0.131, 20.104], [9.793, 5.765, 17.967], [9.954, 7.2, 20.119], [0.828, 1.869, 21.975], [2.901, 7.088, 15.787], [2.511, 3.754, 19.969], [1.591, 9.284, 19.114], [1.161, 7.119, 23.785], [2.306, 8.868, 23.359], [10.217, 3.618, 22.261], [5.194, 6.858, 16.404], [8.85, 7.121, 23.734], [8.85, 0.12, 23.732], [9.697, 8.872, 18.013], [8.463, 8.768, 19.737], [4.968, 0.122, 22.257], [1.888, 3.256, 14.96], [6.079, 8.872, 21.969], [9.804, 0.082, 20.131], [8.801, 5.373, 21.775], [6.884, 2.125, 18.304], [1.729, 5.366, 18.466], [8.763, 9.2, 15.823], [6.129, 3.738, 18.607], [4.768, 7.225, 20.149], [1.712, 1.591, 18.946], [4.093, 2.671, 17.115], [2.977, 7.573, 17.819], [10.613, 5.554, 16.16], [5.427, 6.879, 15.006], [5.191, 3.48, 17.075], [8.729, 1.098, 14.738], [4.468, 5.318, 18.736], [7.493, 8.359, 17.71], [8.627, 8.744, 17.059], [3.504, 3.485, 12.373], [4.437, 2.717, 11.777], [3.083, 5.479, 19.731], [2.838, 3.07, 16.865], [0.772, 0.047, 16.405], [1.579, -0.16, 14.891], [0.791, 7.239, 16.492], [9.504, 5.665, 15.065], [0.353, 3.783, 16.585], [0.36, 0.072, 13.663]]}, "run_times": ["melt and quench of 2 cells with the learned potential PET-MAD, 64 runs (168 atoms): 3,073 to 8,856 s each on 4 vCPUs (AMD EPYC, Intel Xeon).", "r²SCAN relaxation, 128 runs (168 atoms): 133 to 904 s each on 16 vCPUs (AMD EPYC, Intel Xeon).", "HSE06 single point, 4 runs (168 atoms): 426 to 1,150 s each on 16 vCPUs (AMD EPYC, Intel Xeon)."]}